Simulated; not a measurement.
{"formula": "CaSeO3·6H2O", "space_group": "R3", "property": "refractive index and optical absorption", "method": {"name": "r²SCAN+rVV10 by independent particles, moved to HSE06's gap, without excitons, local fields, phonons or spin–orbit coupling", "program": "dft", "known_error": "In our tests on three crystals of molecules or rare-gas atoms the refractive index was 6 to 9% too high, partly because their relaxed cells are denser than the measured ones."}, "notes": ["The onsets rest on HSE06's gap, which is too narrow in such crystals, and leave out excitons, which lower a real edge and so take back much of that error, or reverse it. In our two tests, that gap lay 0.3 and 0.4 eV above the measured edge of absorption.", "Coordinates of k are in the reciprocal axes of the conventional cell.", "The remaining notes are on the crystal's structure and ground state.", "In a crystal of molecules, the gap in r²SCAN+rVV10 was typically 35 to 45% narrower than by G₀W₀ in our tests."], "values": {"refractive_index_at_long_wavelengths": 1.55, "electronic_permittivity": 2.4, "refractive_index_at_589_nm": 1.57, "refractive_index_at_589_nm_by_polarisation": {"across c": 1.59, "along c": 1.52}, "birefringence_at_long_wavelengths": 0.06, "birefringence_at_589_nm": 0.063, "abbe_number": 55, "onset_of_direct_absorption_at_1_per_μm_eV": 6.75, "onset_above_band_gap_eV": 0.03, "onset_of_direct_absorption_at_10_per_μm_eV": 6.75, "direct_absorption_at_589_nm_per_μm": 0, "efficiency_of_an_ideal_solar_cell_0.5_μm_thick_by_direct_absorption_percent": 0.0}, "structure": {"cell": {"a": 9.196, "c": 8.935}, "sites": [["Ca", "3a", 0, 0, -0.0072], ["H", "9b", 0.0096, 0.4055, 0.8103], ["H", "9b", 0.0157, 0.5548, 0.4994], ["H", "9b", 0.0233, 0.1881, 0.2687], ["H", "9b", 0.105, 0.7565, 0.4916], ["Se", "3a", 0, 0, 0.5354], ["O", "9b", 0.0043, 0.2007, 0.1606], ["O", "9b", 0.0064, 0.7897, 0.8579], ["O", "9b", 0.052, 0.1853, 0.4491]], "relaxed_in": "r²SCAN+rVV10", "starting_structure": "a guess, made by putting other elements into another crystal's structure, and relaxing or resizing it with learned potentials"}, "ground_state": {"method": "r²SCAN+rVV10", "program": "dft", "energy_above_hull_meV_per_atom": 5, "magnetic_order": "none"}, "notes_on_the_results": {"notes": ["Every transition is moved up by 1.11 eV, which makes the least direct gap 6.75 eV, as in HSE06. The band gap in HSE06 is 6.72 eV, and without phonons nothing is absorbed between the two.", "The transition across r²SCAN+rVV10's least direct gap, at the zone-boundary point k = (0.5, 0.5, 0), is weak: its Kane energy 2|p|²/m is 0.99 eV, as a mean over polarisations (1.5 across c and 0.06 along c). The first transition at that point whose mean Kane energy is 1 eV or more lies 2.48 eV higher. But absorption is strong just above that gap, so the transition across the least direct gap doesn't describe the edge.", "The polarisations' onsets lie close together: their spread, from where one reaches 1 per μm to where all do, is 0.01 eV.", "Up to 14 eV, the mean ε₂, smoothed by 0.1 eV, has 7 peaks, of which the lowest in energy and the most prominent are 1.8 at 6.9 eV, 1.4 at 7.7 eV, 1.8 at 9.1 eV and 2.4 at 10.4 eV."]}, "run_times": {"this_property": ["HSE06 single point with band energies (23 atoms, 3×3×3 k-mesh, bands at 4 k-points): 22 s on 16 vCPUs (Intel Xeon).", "r²SCAN+rVV10 single point with independent-particle optics (23 atoms, 100 k-points, 109 bands, k·p interpolation between the k-points): 68 s on 4 vCPUs (Intel Xeon).", "r²SCAN+rVV10 single point with independent-particle optics (23 atoms, 100 k-points, 1 k-point for the optics, 45 empty bands): 19 s on 16 vCPUs (Intel Xeon).", "Together these used 15 vCPU-minutes."]}}